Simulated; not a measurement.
{"step": "Ru(acac)3* → Ru(CH3C(O)CHC(CH2)O)(acac)2* + H*", "covered_by": "Al*, 21 in the cell, or 13.2 a nm²", "abbreviations": {"acac": "acetylacetonate, C5H7O2"}, "face": "Ru(0001)", "about": "Part of a network of reactions for the thermal atomic layer deposition of Ru on itself. The slab was cut from the crystal at rev-vdW-DF2's lattice (a = 2.711, c = 4.276 Å), and is 6.4 Å thick, with its lowest 50% of atoms held. In rev-vdW-DF2's tests of this slab with Cl, CO and an adatom, a finer k-mesh than the energies' moved an energy of adsorption by up to 0.01 eV (0.5%), a wider cell (where the site was the same) by 0.01 eV (0.6%), and more held layers by 0.07 eV (3.3%), where the percentages are of those energies' mean size.", "method": "Plane-wave PAW DFT in our DFT code. rev-vdW-DF2 made the structures and vibrations, from starts that learned potentials proposed, and r²SCAN+rVV10, optB88-vdW and RPBE are single points on those structures. optB88-vdW is close kin to rev-vdW-DF2, so their agreement shows little. RPBE has no dispersion, so it binds large fragments too weakly, to the slab and to each other. A star marks what is adsorbed. Energies are electronic, with no zero-point energy unless they say so. PET-MAD ran with D3 dispersion. The slab is Ru100, with its lowest 50 atoms held, in a cell of 1.59 nm² by 27.5 Å, with a dipole correction. Its k-mesh is 2×2 shifted for structures and 3×3 shifted for energies, which are extrapolated from a Gaussian smearing of 0.2 eV. Each energy had a search for lower electronic states. rev-vdW-DF2's also tested for a magnet, and the other methods have spin only where it found one. In a bond or a structure the slab's atoms are marked (s) and the layer's (l), and z is from the slab's highest atom under the layer alone. Atoms count as bonded within 1.22 times the sum of their covalent radii plus 0.1 Å, and hollows of different stacking aren't told apart. Wavenumbers are with the slab held still, so by the reduced mass the stretch of a bond to one of its atoms is too low, by up to about half where that atom is much the lighter. The layer is held still too, so the stretch of a heavy atom's bond to one of its light atoms can be several times too low. The layer serves as the surface. Its atoms stay near their places in the lowest arrangement found in which all touch the slab, and none of the slab's moves by over about 1.8 Å. Each energy is taken against that layer alone. Whatever the equation names is added to the whole layer. Whether such a layer would form, or last at a process's temperature, isn't tested here. Each reactant and product is at its lowest found, in a cell of its own with the whole layer. But Ru(acac)3* was sought by landing the free molecule, so a lower form may lie behind a barrier. A path may pass through such a form, and the values still count from the given one.", "the_layer_alone_in_rev-vdW-DF2": {"copies_by_their_bonds": {"Al to 3 Ru": 21}, "contacts_of_bonding_length_between_copies": {"Al–Al": 51}}, "search": "The learned potential PET-MAD began 18 scans and 40 guesses with the bonds half made, and refined the lowest. DFT tried 2 of its lowest paths, and a lower one may exist. Moves between sites are taken to be faster than the step.", "known_errors": ["Against 15 barriers of small molecules on Ru, Rh, Ir and NiAl, derived from measurements (three are those of functionals that match molecular beams, one of them RPBE), the mean absolute error was 0.41 eV (46% of the mean size) in rev-vdW-DF2, 0.50 (55%) in r²SCAN+rVV10, 0.35 (39%) in optB88-vdW and 0.16 (18%) in RPBE. On average rev-vdW-DF2 put the 7 from the gas 0.56 eV (77%) too low, the 5 splittings on the surface 0.29 eV (31%) too low and the 3 recombinations 0.28 eV (22%) too high. In rev-vdW-DF2, 29 differences between them of over 0.2 eV (0.87 on average) were 58% off, and 86% had the right sign. So rev-vdW-DF2 missed our pass mark (0.2 eV and 25%, with differences under 50% off and 85% right in sign). RPBE met it. Trends between faces are barely tested. No measured case had a halogen, a precursor or a large ligand, or was on Mo or a silicide.", "In all 26 whole reactions that were checked against tabulated enthalpies (of metal halides, carbonyls and RuO₄), all four methods put the way from the gaseous precursor to the film too far uphill, by a mean 1.6 to 1.9 eV a molecule (47% to 57% of the mean size). Their spread doesn't show this error, and how it's shared among the steps is unknown.", "That check is of clean faces. Among spectators only two values were checked, water's binding among O on Ru and CO's barrier to burning among O on Rh (with 0.44 of a layer, against the measured 0.5), and the mean absolute error was 0.18 eV (20% of the mean size) in rev-vdW-DF2, 0.33 (37%) in r²SCAN+rVV10, 0.18 (21%) in optB88-vdW and 0.27 (30%) in RPBE. These are too few for a pass.", "A lower arrangement may exist. A fragment that is no step's reactant has seldom had such a start.", "Of 161 random states and tops on covered faces, a search twice as long from another seed found one lower by over 0.1 eV for 29 (18%), by 1.12 eV at most, and only a higher one for 25. It found one for 1 of the 2 that had none.", "In 14 random cases with no spin in the narrower cells, VASP's r²SCAN+rVV10 gave the saddles' heights over their two ends within 0.008 eV of this program's on average (1.0% of their mean size), and 0.04 eV at worst."], "outcome": "The top is a saddle that was converged on DFT's forces, with a negative curvature along its mode. DFT relaxations from its two sides gave the structures before and after it. Those could stop at 0.05 eV/Å, so either may be a shelf and no true minimum.", "top_above_the_reactants_eV": {"covered": {"rev-vdW-DF2": 0.71, "r²SCAN+rVV10": 0.64, "optB88-vdW": 0.75, "RPBE": 0.86, "range": "0.22 eV, 30% of their mean size (0.11 eV without RPBE)"}, "clean": {"rev-vdW-DF2": 0.24, "r²SCAN+rVV10": 0.13, "optB88-vdW": 0.34, "RPBE": 0.28}}, "top_above_the_free_molecule_eV": {"covered": {"rev-vdW-DF2": -1.88, "r²SCAN+rVV10": -2.27, "optB88-vdW": -2.14, "RPBE": 2.02, "range": "4.29 eV, 206% of their mean size (0.39 eV without RPBE)", "signs": "differ, but only by RPBE's"}, "clean": {"rev-vdW-DF2": -3.06, "r²SCAN+rVV10": -3.75, "optB88-vdW": -2.89, "RPBE": 1.29}}, "rise_of_the_top_from_the_clean_face_eV": {"rev-vdW-DF2": 1.18, "r²SCAN+rVV10": 1.48, "optB88-vdW": 0.75, "RPBE": 0.73, "range": "0.75 eV, 72% of their mean size (0.73 eV without RPBE)", "signs": "agree"}, "rates": {"about": "By transition-state theory, at kT/h over the highest in free energy of the top and the two sides, with no tunnelling, diffusion or count of equivalent paths. Where two fragments meet, a constant is per site, and is to be multiplied by both coverages. The adsorbate's atoms vibrate harmonically on a rigid slab, with imaginary modes and those under 50 cm⁻¹ raised to that, which understates the entropy of what is loosely bound. They leave out the layer's own vibrations and the entropy of its arrangements. The products apart have no energy here, so no rise to them is counted.", "°C": [200, 300, 400], "forward": {"rev-vdW-DF2_zero_point_change_to_the_top_eV": -0.18, "rev-vdW-DF2_prefactor_over_the_top_at_300_°C_per_s": "3.5e+12", "log10_rate_constant_per_s": {"rev-vdW-DF2": [6.9, 7.9, 8.6], "r²SCAN+rVV10": [7.5, 8.5, 9.1], "optB88-vdW": [6.4, 7.5, 8.3], "RPBE": [5.3, 6.6, 7.5], "range": [2.2, 1.9, 1.6], "range_without_RPBE": [1.1, 1.0, 0.8]}}, "from_the_gas": {"about": "Of an ideal gas that is trapped at every collision, and then either leaves or takes this step, on 15 sites a nm².", "collisions_per_site_and_s_at_10_Pa": [4000.0, 3700.0, 3400.0], "log10_chance_per_collision": {"rev-vdW-DF2": [0.0, 0.0, 0.0], "r²SCAN+rVV10": [0.0, 0.0, 0.0], "optB88-vdW": [0.0, 0.0, 0.0], "RPBE": [-30.3, -26.9, -24.5], "range": [30.3, 26.9, 24.5], "range_without_RPBE": [0.0, 0.0, 0.0]}}}, "in_rev-vdW-DF2": {"apart": {"Ru(acac)3*": "Ru to 2 Al; C to 1 Al (×4); O to 1 Al (×3)"}, "along_the_path": {"before": {"eV_against_the_top_on_the_structures_mesh": -0.71, "parting_C16–H18_Å": 1.11, "bonded": "Ru to 2 Al; C to 1 Al (×4); O to 1 Al (×3)"}, "top": {"eV_against_the_top_on_the_structures_mesh": 0.0, "parting_C16–H18_Å": 1.53, "bonded": "Ru to 2 Al; C to 1 Al (×5); O to 1 Al (×3); H to 1 Al"}, "after": {"eV_against_the_top_on_the_structures_mesh": -1.3, "parting_C16–H18_Å": 2.89, "bonded": "Ru to 2 Al; C to 1 Al (×5); O to 1 Al (×3); H to 1 Al"}}, "at_the_top": {"bonds_to_the_slab_Å": {"Ru1–Al(l)": [3.04, 3.08], "C8–Al(l)": [2.1], "C10–Al(l)": [2.14], "O15–Al(l)": [1.78], "C16–Al(l)": [2.43], "H18–Al(l)": [1.84], "O21–Al(l)": [1.85], "C36–Al(l)": [2.17], "C38–Al(l)": [2.11], "O43–Al(l)": [1.77]}, "own_bonds_Å": {"C2–C6": 1.5, "Ru1–O7": 2.01, "C6–O7": 1.27, "C6–C8": 1.45, "C8–C10": 1.53, "C10–C11": 1.52, "Ru1–O15": 2.17, "C10–O15": 1.47, "C16–C20": 1.44, "Ru1–O21": 2.18, "C20–O21": 1.36, "C20–C22": 1.39, "C22–C24": 1.41, "C24–C25": 1.5, "Ru1–O29": 2.01, "C24–O29": 1.28, "C30–C34": 1.5, "Ru1–O35": 2.04, "C34–O35": 1.27, "C34–C36": 1.45, "C36–C38": 1.53, "C38–C39": 1.52, "Ru1–O43": 2.14, "C38–O43": 1.47}, "bader_charge_e": "not given, as its basins were doubtful", "work_function_eV": {"the_layer_alone": 4.56, "with_it": 3.73}, "wavenumbers_cm-1": "1268i 35 61 72 77 84 88 99 103 109 119 128 133 151 166 180 183 189 191 200 207 222 238 244 252 254 260 275 280 287 301 313 326 357 374 376 408 421 423 459 470 487 518 559 565 582 601 621 626 631 636 659 688 702 707 763 775 784 802 808 827 898 904 909 941 941 944 975 977 988 994 995 999 1005 1020 1021 1027 1067 1071 1101 1105 1161 1170 1175 1247 1299 1310 1317 1339 1342 1343 1344 1345 1354 1394 1400 1403 1404 1414 1415 1417 1420 1425 1433 1435 1465 1491 1503 1530 2899 2905 2912 2914 2917 2922 2926 2938 2974 2975 2978 2979 2990 2990 3005 3037 3037 3044 3046 3090", "structure_Å": "Ru1 0.00 0.00 4.63; C2 2.95 2.86 5.84; H3 3.84 2.58 6.41; H4 2.20 3.30 6.51; H5 3.27 3.61 5.09; C6 2.39 1.66 5.13; O7 1.29 1.21 5.59; C8 3.14 1.09 4.03; H9 4.18 1.48 4.06; C10 3.13 -0.43 3.88; C11 3.67 -1.16 5.11; H12 3.65 -2.25 4.95; H13 4.72 -0.86 5.29; H14 3.07 -0.94 6.00; O15 1.75 -0.85 3.67; C16 -3.61 -2.47 4.27; H17 -4.11 -3.08 5.04; H18 -3.85 -3.65 3.32; H19 -4.23 -1.58 4.05; C20 -2.23 -2.16 4.55; O21 -1.65 -1.18 3.82; C22 -1.51 -2.90 5.49; H23 -2.04 -3.76 5.91; C24 -0.23 -2.62 6.02; C25 0.43 -3.65 6.89; H26 -0.28 -4.36 7.32; H27 1.16 -4.22 6.28; H28 0.99 -3.15 7.69; O29 0.43 -1.55 5.84; C30 -3.96 0.86 6.02; H31 -4.81 0.81 5.32; H32 -4.15 1.71 6.69; H33 -3.91 -0.06 6.62; C34 -2.68 1.08 5.27; O35 -1.64 0.51 5.74; C36 -2.68 1.99 4.14; H37 -3.56 2.65 4.24; C38 -1.41 2.81 3.93; C39 -1.04 3.64 5.15; H40 -0.86 3.01 6.04; H41 -0.13 4.23 4.96; H42 -1.85 4.35 5.38; O43 -0.30 1.88 3.65; Al(l) 1.17 -0.90 1.98; Al(l) -0.17 1.48 1.94; Al(l) 2.71 1.59 2.03; Al(l) 4.16 -0.83 2.06; Al(l) -4.21 -2.52 1.92; Al(l) -1.71 -0.99 1.98; Al(l) -3.21 1.39 2.12; Al(l) -1.58 3.89 2.14"}}, "notes": ["Ru(acac)3* is taken as it lands from the gas, with no full bond from its Ru to the slab. A form with one may be much lower, and may be the one in which it lands on another face.", "In RPBE the reactant lies above the free molecule at this structure, so barriers and rates from that state mean little there."], "notes_on_the_results": {"doubts": ["Ru(acac)3* moves an atom of the slab or the layer by 1.13 Å, so it doesn't simply lie on the face as that was cut.", "The top moves an atom of the slab or the layer by 1.15 Å, so it doesn't simply lie on the face as that was cut."]}, "run_times": ["a search for a fragment's layers with the learned potential PET-MAD (131 atoms): 2,350 s on 16 vCPUs (Intel Xeon).", "anneals by molecular dynamics, and relaxations with a learned potential, and not DFT (121 atoms): 147 s on one shared H100.", "relaxations with a learned potential, and not DFT (121 atoms): 2 s on one shared H100.", "rev-vdW-DF2 relaxation of a slab in our DFT code, 5 runs (121 atoms): 102 to 303 s each on 16 vCPUs (AMD EPYC, Intel Xeon).", "rev-vdW-DF2 single point on a slab in our DFT code, with a search for lower electronic states, 3 runs (121 atoms): 134 to 1,543 s each on 16 vCPUs (AMD EPYC, Intel Xeon).", "a search for a fragment's poses with the learned potential PET-MAD (164 atoms): 2,050 s on 16 vCPUs (AMD EPYC).", "a search for a step's saddles with the learned potential PET-MAD (164 atoms): 4,755 s on 16 vCPUs (Intel Xeon).", "rev-vdW-DF2 search for a saddle and its ends in our DFT code, with the learned potential PET-MAD choosing the steps (164 atoms): 3,908 s on 16 vCPUs (Intel Xeon).", "r²SCAN+rVV10 single point on a slab in our DFT code, with a search for lower electronic states, 2 runs (121 to 164 atoms): 793 to 2,105 s each on 16 vCPUs (AMD EPYC, Intel Xeon).", "optB88-vdW single point on a slab in our DFT code, with a search for lower electronic states, 2 runs (121 to 164 atoms): 184 to 245 s each on 16 vCPUs (Intel Xeon).", "RPBE single point on a slab in our DFT code, with a search for lower electronic states, 2 runs (121 to 164 atoms): 92 to 136 s each on 16 vCPUs (AMD EPYC).", "a run of our DFT code that needed more memory (164 atoms): 633 s on 16 vCPUs (AMD EPYC).", "rev-vdW-DF2 single point on a slab in our DFT code, with a search for lower electronic states (164 atoms): 553 s on 32 vCPUs (AMD EPYC).", "rev-vdW-DF2 force constants of an adsorbate by finite differences in our DFT code, 8 runs (164 atoms): 1,661 to 5,284 s each on 16 vCPUs (AMD EPYC, Intel Xeon)."]}